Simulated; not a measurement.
{"formula": "C15H11F3N2O2Pd", "space_group": "Cc", "property": "relaxed structure and formation energy", "method": {"name": "r²SCAN+rVV10", "program": "dft", "known_error": "On molecular and organic crystals with hydrogen in our tests, none with a Hubbard U, it put 14 formation energies 0.1 eV per atom below their measured enthalpies, and made volumes 5% too small, on average. Its competing phases and elements may have used any of our builds. Put on one zero, their energies agreed within 0.13 meV per atom in nine of ten, but about one magnetic run in fifty ended in another state."}, "notes": ["The hull is built from a list of measured and predicted phases of these elements, in the same method. Most of those were relaxed by a learned potential and then loosely by DFT, which in a few left the potential's cell as it was.", "In our tests the cohesive energies of 22 transition metals missed by 0.4 eV per atom on average, and a compound carries its elements' errors in proportion.", "The formation energy leaves out zero-point energy, which matters with so much hydrogen.", "The cohesive energy is relative to free atoms, and not to free molecules.", "An organic compound can lie far above the hull and still keep, since its bonds change only over high barriers.", "The groups are judged by their atoms' distances, and leave out bonds to metals.", "A label such as N1 counts that element's sites, in the structure's order.", "The formation energy is relative to N₂ molecules, H₂ molecules, fcc Pd (ferromagnetic in r²SCAN+rVV10, unlike the real metal; the moments lower that metal by about 10 meV per Pd atom), graphite, O₂ molecules and F₂ molecules.", "Our list of phases has no other structure of this formula, so none was compared.", "In a crystal of molecules, the gap in r²SCAN+rVV10 was typically 35 to 45% narrower than by G₀W₀ in our tests."], "caution": "Some of these results are doubtful; see the notes after them.", "structure": {"cell": {"a": 22.145, "b": 4.59, "c": 14.1, "beta": 99.25}, "sites": [["N", "4a", -0.0009, 0.1176, -0.0028], ["N", "4a", 0.0815, 0.3384, 0.3375], ["H", "4a", 0.023, 0.3969, 0.6673], ["H", "4a", 0.0771, 0.0951, 0.561], ["H", "4a", 0.1382, 0.1423, 0.715], ["H", "4a", 0.1754, 0.1556, 0.8364], ["H", "4a", 0.1958, 0.1185, 0.2564], ["H", "4a", 0.284, 0.1917, 0.8019], ["H", "4a", 0.3172, 0.1809, 0.4267], ["H", "4a", 0.3554, 0.5128, 0.037], ["H", "4a", 0.3601, 0.4403, 0.7216], ["H", "4a", 0.4095, 0.1625, 0.1559], ["H", "4a", 0.4698, 0.3248, 0.7631], ["Pd", "4a", 0.0412, 0.3841, 0.916], ["C", "4a", 0.0283, 0.075, 0.5594], ["C", "4a", 0.1146, 0.1822, 0.308], ["C", "4a", 0.1585, 0.011, 0.7764], ["C", "4a", 0.1589, 0.3361, 0.0528], ["C", "4a", 0.228, 0.2562, 0.0681], ["C", "4a", 0.3319, 0.135, 0.8206], ["C", "4a", 0.3507, 0.073, 0.3906], ["C", "4a", 0.375, 0.2751, 0.775], ["C", "4a", 0.4044, 0.4863, 0.0448], ["C", "4a", 0.4128, 0.1407, 0.4146], ["C", "4a", 0.4347, 0.2907, 0.1108], ["C", "4a", 0.4373, 0.3515, 0.4874], ["C", "4a", 0.4371, 0.2091, 0.7986], ["C", "4a", 0.4566, -0.0001, 0.3681], ["C", "4a", 0.4976, 0.2576, 0.1183], ["O", "4a", 0.1322, 0.243, 0.9724], ["O", "4a", 0.1386, 0.4691, 0.1163], ["F", "4a", 0.2363, -0.0347, 0.0725], ["F", "4a", 0.2545, 0.3542, 0.9943], ["F", "4a", 0.2594, 0.369, 0.149]], "relaxed_in": "r²SCAN+rVV10", "before_relaxation": {"source": "a measured one from the Crystallography Open Database", "space_group": "Cc", "cell": {"a": 22.628, "b": 4.867, "c": 13.95, "beta": 98.8}, "sites": [["N", "4a", 0, 0.1277, 0], ["N", "4a", 0.0814, 0.323, 0.3452], ["H", "4a", 0.0177, 0.3536, 0.6623], ["H", "4a", 0.0706, 0.0679, 0.5693], ["H", "4a", 0.1364, 0.1315, 0.7305], ["H", "4a", 0.1748, 0.135, 0.8369], ["H", "4a", 0.1891, 0.0866, 0.2588], ["H", "4a", 0.2946, 0.1348, 0.7949], ["H", "4a", 0.3252, 0.2009, 0.4115], ["H", "4a", 0.3644, 0.4726, 0.0271], ["H", "4a", 0.367, 0.3905, 0.7284], ["H", "4a", 0.4123, 0.1823, 0.1423], ["H", "4a", 0.4688, 0.3072, 0.7758], ["Pd", "4a", 0.0417, 0.3948, 0.9221], ["C", "4a", 0.0283, 0.0547, 0.5622], ["C", "4a", 0.113, 0.1824, 0.3179], ["C", "4a", 0.1573, 0.017, 0.7829], ["C", "4a", 0.158, 0.3751, 0.0572], ["C", "4a", 0.2269, 0.323, 0.0688], ["C", "4a", 0.336, 0.0999, 0.815], ["C", "4a", 0.3541, 0.0995, 0.3835], ["C", "4a", 0.3794, 0.2516, 0.7749], ["C", "4a", 0.4069, 0.468, 0.0382], ["C", "4a", 0.4155, 0.1525, 0.4117], ["C", "4a", 0.4347, 0.292, 0.1045], ["C", "4a", 0.4384, 0.3572, 0.4851], ["C", "4a", 0.44, 0.201, 0.8024], ["C", "4a", 0.4585, 0.0062, 0.3692], ["C", "4a", 0.497, 0.273, 0.1173], ["O", "4a", 0.1317, 0.2673, 0.9796], ["O", "4a", 0.1387, 0.499, 0.1202], ["F", "4a", 0.2394, 0.0567, 0.0699], ["F", "4a", 0.2498, 0.429, 0.9953], ["F", "4a", 0.2565, 0.4244, 0.149]]}}, "values": {"formation_energy_eV_per_atom": -0.303, "energy_above_hull_meV_per_atom": 303, "cohesive_energy_eV_per_atom": 5.12, "band_gap_eV": 2.55, "gap_is_direct": false, "least_direct_gap_eV": 2.82, "density_g_per_cm3": 1.95, "volume_Å3_per_atom": 10.4, "magnetic_order": "none", "covalent_groups_of_non_metals_per_formula_unit": {"C11H8N": 1, "C2H3N": 1, "C2F3O2": 1}, "dimensions_of_bonding": 0, "is_polar": true, "nearest_neighbours_Å": {"H–C": 1.08, "N–C": 1.15, "C–O": 1.23, "C–F": 1.34, "C–C": 1.39, "Pd–C": 1.96}, "neighbours": {"N1": "2 C at 1.34 and 1.36 Å (121° apart) and 1 Pd at 2.01 Å", "N2": "1 C at 1.15 Å and 1 Pd at 1.99 Å (C–N–Pd 166°)", "H1, H2, H3, H4, H5, H6, H7, H8, H9, H10 and H11": "1 C at 1.08 to 1.09 Å", "Pd": "1 C at 1.96 Å, 2 N at 1.99 and 2.01 Å and 1 O at 2.14 Å [PdCN₂O square, angles 82 to 97°]", "C1": "1 H at 1.08 Å, 1 N at 1.34 Å and 1 C at 1.39 Å (N–C–C 122°)", "C2": "1 N at 1.15 Å and 1 C at 1.44 Å (N–C–C 177°)", "C3": "3 H at 1.09 Å and 1 C at 1.44 Å", "C4": "2 O at 1.23 and 1.27 Å (130° apart) and 1 C at 1.55 Å", "C5": "3 F (1 at 1.34 and 2 at 1.35 Å) and 1 C at 1.55 Å", "C6, C7, C8, C9, C11, C13 and C15": "1 H at 1.08 to 1.09 Å and 2 C at 1.39 to 1.40 Å (C–C–C 118 to 121°)", "C10": "3 C (1 at 1.40, 1 at 1.41 and 1 at 1.45 Å)", "C12": "1 N at 1.36 Å and 2 C at 1.39 and 1.45 Å", "C14": "2 C at 1.39 and 1.41 Å (119° apart) and 1 Pd at 1.96 Å", "O1": "1 C at 1.27 Å and 1 Pd at 2.14 Å (C–O–Pd 120°)", "O2": "1 C at 1.23 Å", "F1, F2 and F3": "1 C at 1.34 to 1.35 Å"}, "lowest_mixture_of_other_formulas": [{"formula": "C", "share_of_atoms": 0.426}, {"formula": "NH4HF2", "space_group": "Pmna", "share_of_atoms": 0.353, "formation_energy_eV_per_atom": -1.183, "structure_is_from": "the Materials Project"}, {"formula": "NH4HCO3", "space_group": "Pccn", "share_of_atoms": 0.147, "formation_energy_eV_per_atom": -0.965, "structure_is_from": "the Materials Project"}, {"formula": "H2O", "space_group": "R-3", "share_of_atoms": 0.044, "formation_energy_eV_per_atom": -1.067, "structure_is_from": "the Materials Project"}, {"formula": "Pd", "share_of_atoms": 0.029}], "energy_above_that_mixture_meV_per_atom": 303}, "measured": ["Measured at 150 K: a = 22.628 Å, b = 4.867 Å, c = 13.950 Å and β = 98.80° (Dudkina et al., Organometallics, 2013; COD 4081289). The relaxed volume is 6.8% smaller. In the measured cell, the relaxed fractional coordinates put the farthest atom 0.45 Å from its measured place. One C atom's nearest N in the measured crystal lies at 1.10 Å, and in the relaxed one those two lie 1.15 Å apart. One C atom's 3 nearest F in the measured crystal lie at a mean of 1.32 Å, and in the relaxed one the same atoms lie at a mean of 1.35 Å. Either the calculation or the measurement may be at fault, since published coordinates are often much less sure than the cell."], "notes_on_the_results": {"notes": ["DFT reaches this structure both by itself and after a learned potential has taken the relaxation's first steps. No distortion of lower symmetry was looked for, except any that an order of spins or orbitals brings, so the crystal may be unstable against one.", "The crystal's relaxation moved far from the starting structure.", "Its volume ends 7% smaller than in the measured structure from which it began. The calculation leaves out thermal and zero-point expansion.", "The strongest bonds, judged by their lengths, form separate PdC₁₅O₂N₂H₁₁F₃ groups, and the shortest contact between those is H–O at 2.26 Å. Between atoms other than H it is F–F at 2.96 Å.", "No moments survive from a start with parallel spins.", "The band gap is indirect, from a point near k = (0.33, 0.47, 0) to Γ. The least direct gap lies at Γ. Here k is in the reciprocal axes of the conventional cell."]}, "run_times": {"relaxation_and_ground_state": ["The learned potential PET-MAD, first guess at the structure, which DFT may not use (68 atoms): 55 s on 4 vCPUs (AMD EPYC).", "r²SCAN+rVV10 single point, 2 runs (68 atoms, 15 k-points, spin-polarised): 23 to 34 s each on 16 vCPUs (Intel Xeon).", "r²SCAN+rVV10 relaxation, 4 runs (68 atoms): from 30 s (15 k-points, 2 steps) to 73 s (15 k-points, 15 steps) on 16 vCPUs (Intel Xeon), summing to 3.6 min.", "r²SCAN+rVV10 single point with band energies, 3 runs (68 atoms, 15 k-points): from 29 s (bands at 29 k-points) to 38 s (bands at 21 k-points) on 16 vCPUs (Intel Xeon), summing to 99 s.", "Together these used 1.7 vCPU-hours."]}}